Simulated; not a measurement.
{"material": "amorphous Ta₅₁Si₂₉La₁₅Hf₅ oxide", "family": "amorphous high-κ oxides", "design": {"base": "Ta", "second": "Si", "second_percent": 29, "third": "Hf", "third_percent": 5, "fourth": "La", "fourth_percent": 15, "nitrogen": 0}, "nominal_atomic_percent": {"Hf": 1.57, "La": 4.72, "O": 68.55, "Si": 9.12, "Ta": 16.04}, "method": "One cell of this glass, which learned potentials quenched from the melt and DFT then relaxed. One cell's values scatter about the glass's. Springs kept the hot anions from pairing. So fast a quench leaves more disorder than a real glass has, and the composition may really crystallise or unmix. VASP then calculated the cells in r²SCAN+rVV10 at one k-point, without spin. A cell counts as relaxed if no force is over 0.15 eV/Å. A learned potential proposes how the ions follow a strain or a field, and directions in which it slides are pinned. That can leave one cell's modulus a fifth too high. The moduli are Voigt's averages, an upper bound. Neighbours are counted within 1.32 times the cation's usual distance to its three nearest anions, and their means are over the cations. The mean bond length averages each kind of bond's median. The formation energy is from the elements' crystals and molecules, whose runs had their own cutoff and k-meshes, with no correction. The electrons' responses are plain r²SCAN's. The spectrum is of independent electrons on a finer mesh, with the empty bands raised by HSE06's shift. Tauc's line is fitted where α is 30,000 to 200,000 per cm, and no gap is given where it ends well below the cells' lowest transitions. The index is at 633 nm, from ε∞ in a finite field, with that spectrum's dispersion.", "check_against_measurements": {"summary": "Against measurements on dense films and bulk glasses of oxides and oxynitrides, this method's mean error, and its root-mean-square error in a change, were: density 1% low and 5% (45 cases); Young's modulus 18% low and 21% (29 cases); index 1% high and 3% (34 cases); dielectric constant κ 3% low and 37% (76 cases); Tauc gap 13% low and 23% (31 cases, and 1 with no value). Over amorphous materials of all sorts, they were 1% high and 2% for 50 bond lengths, and 1% high and 13% for 53 coordination numbers. No formation energy or thermal conductivity was compared.", "properties": {"density": {"bar": "met", "least_change_taken_as_resolved": "12%"}, "Young's modulus": {"bar": "missed, with an error in a change of 21% (23% among films), against a bar of 11% and 64% for predicting no change", "least_change_taken_as_resolved": "26%"}, "refractive index": {"bar": "missed, with an error in a change of 4.1% among films, against a bar of 3.5% and 19% for predicting no change", "least_change_taken_as_resolved": "7%"}, "dielectric constant κ": {"bar": "missed, with an error in a change of 37% (45% among films), against a bar of 15% and 90% for predicting no change", "least_change_taken_as_resolved": "57%"}, "Tauc gap": {"bar": "missed, with an error in a change of 23%, against a bar of 9% and 39% for predicting no change", "least_change_taken_as_resolved": "26%"}, "mean bond length": {"bar": "missed, with an error in a change of 2.7% among films, against a bar of 2% and 22% for predicting no change", "least_change_taken_as_resolved": "4%"}, "mean coordination number": {"bar": "missed, with an error in a change of 13% (15% among films), against a bar of 10% and 69% for predicting no change", "least_change_taken_as_resolved": "17%"}}}, "atoms_in_the_cell": {"Hf": 2, "La": 4, "O": 68, "Si": 9, "Ta": 16}, "density_g_per_cm3": 5.799, "youngs_modulus_gpa": 56.976, "mean_coordination": 5.258, "mean_bond_length_angstrom": 1.98, "formation_energy_ev_per_atom": -3.125, "static_dielectric_constant": 11.491, "refractive_index": 1.862, "tauc_gap_ev": 5.061, "bulk_modulus_gpa": 43.813, "shear_modulus_gpa": 22.2, "electronic_dielectric_constant": 3.36, "hse06_gap_between_levels_at_gamma_ev": 4.846, "failures": [], "structure_from_the_learned_potential": {"cubic_cell_side_angstrom": 11.541, "positions_angstrom": {"Hf": [[2.761, 5.072, 10.682], [2.118, 8.391, 8.142]], "La": [[9.608, 8.818, 7.986], [10.466, 1.966, 1.184], [5.316, 8.335, 9.69], [11.54, 11.488, 9.459]], "O": [[10.593, 1.767, 5.882], [5.482, 0.428, 4.508], [8.924, 7.14, 3.284], [4.281, 2.377, 8.5], [1.114, 10.98, 4.853], [5.898, 1.74, 0.407], [8.272, 5.48, 9.378], [3.499, 3.637, 0.461], [1.268, 8.239, 0.668], [10.723, 9.126, 2.484], [0.604, 6.114, 7.419], [1.489, 10.51, 11.043], [6.012, 10.82, 1.279], [3.486, 3.623, 4.613], [10.445, 8.489, 0.021], [5.381, 11.24, 10.183], [8.574, 3.493, 7.122], [10.879, 4.219, 8.84], [7.814, 2.741, 2.244], [6.454, 6.906, 11.41], [4.341, 5.219, 6.494], [0.532, 1.982, 8.104], [1.238, 2.342, 1.463], [7.864, 1.688, 4.87], [2.396, 0.571, 9.122], [2.25, 3.722, 6.923], [7.185, 10.873, 6.711], [3.356, 9.774, 8.827], [2.138, 7.082, 9.729], [9.215, 11.19, 8.726], [6.724, 1.393, 8.266], [6.698, 4.215, 0.035], [9.451, 3.747, 11.511], [5.396, 2.424, 6.126], [1.507, 10.76, 2.237], [3.394, 0.701, 0.367], [0.391, 8.912, 9.129], [7.874, 9.093, 1.394], [7.694, 0.161, 10.823], [3.999, 9.318, 11.321], [10.989, 10.591, 6.985], [3.738, 6.342, 0.498], [7.574, 5.765, 5.761], [3.02, 1.236, 6.195], [3.905, 7.462, 7.79], [11.258, 2.085, 10.499], [9.566, 5.96, 7.228], [0.839, 5.619, 11.285], [11.353, 0.93, 3.405], [9.562, 4.424, 4.587], [9.021, 8.18, 5.916], [6.176, 6.495, 8.016], [2.072, 5.776, 5.238], [4.703, 2.419, 2.722], [10.575, 6.774, 9.44], [5.807, 5.09, 2.271], [9.231, 10.964, 4.711], [9.086, 6.379, 0.781], [7.271, 9.371, 8.954], [4.137, 5.335, 9.259], [2.66, 1.177, 3.443], [11.152, 6.65, 5.008], [1.847, 3.524, 9.602], [10.747, 11.27, 0.411], [6.282, 3.952, 8.033], [5.513, 8.293, 2.231], [6.939, 9.965, 3.68], [1.458, 8.188, 6.265]], "Si": [[10.809, 5.7, 8.252], [5.689, 2.495, 7.72], [6.215, 0.238, 11.513], [4.6, 6.005, 7.865], [3.014, 4.59, 5.803], [6.513, 9.579, 2.183], [0.305, 3.041, 9.356], [1.296, 0.259, 3.455], [0.939, 6.712, 5.898]], "Ta": [[7.414, 11.267, 8.933], [9.232, 6.566, 5.053], [3.29, 10.81, 10.524], [2.531, 2.031, 7.857], [9.384, 8.063, 1.64], [7.602, 5.216, 7.584], [10.876, 11.492, 5.39], [8.304, 5.078, 11.2], [3.047, 2.139, 1.466], [6.222, 3.197, 1.626], [5.348, 6.621, 1.296], [0.492, 7.362, 10.716], [9.141, 2.906, 5.508], [0.319, 9.885, 1.069], [7.275, 11.361, 4.973], [4.195, 1.82, 4.734]]}}, "structure_relaxed_by_dft": {"cubic_cell_side_angstrom": 11.381, "positions_angstrom": {"Hf": [[2.973, 4.818, 10.431], [2.244, 8.756, 7.722]], "La": [[9.692, 8.858, 6.961], [10.518, 1.996, 1.425], [4.762, 7.972, 9.716], [11.136, 11.252, 9.513]], "O": [[10.195, 2.031, 5.263], [5.328, 0.134, 4.841], [8.592, 6.809, 2.85], [4.061, 2.375, 8.418], [1.182, 10.762, 5.06], [6.452, 1.951, 0.831], [8.082, 5.162, 9.338], [3.641, 3.58, 0.567], [1.195, 7.89, 0.667], [10.502, 8.69, 2.336], [0.486, 5.922, 7.175], [1.41, 10.126, 10.854], [5.971, 10.837, 1.289], [3.146, 3.345, 4.416], [10.389, 8.632, 11.147], [4.878, 0.536, 10.525], [8.373, 3.2, 6.899], [10.669, 4.287, 8.961], [7.624, 3.249, 3.192], [7.376, 6.825, 0.366], [3.976, 5.21, 6.086], [0.298, 2.025, 8.058], [1.231, 2.873, 1.89], [7.743, 1.327, 4.802], [2.107, 0.542, 9.041], [2.017, 3.608, 6.734], [7.359, 10.276, 6.725], [3.558, 9.93, 8.722], [2.348, 7.614, 9.371], [9.074, 10.328, 8.734], [6.329, 0.983, 7.985], [6.561, 4.591, 0.581], [8.962, 3.482, 0.436], [5.273, 2.52, 6.082], [1.68, 10.08, 2.469], [2.715, 0.852, 0.576], [0.433, 8.979, 8.618], [7.97, 9.228, 1.159], [7.462, 0.251, 10.505], [3.981, 9.419, 11.26], [10.893, 11.004, 6.993], [4.324, 6.241, 0.107], [7.555, 4.99, 5.399], [2.938, 1.122, 6.206], [3.919, 7.582, 7.352], [11.081, 2.154, 10.565], [9.288, 5.802, 7.161], [1.258, 5.718, 10.614], [0.064, 0.642, 3.317], [9.779, 4.466, 4.352], [8.223, 7.723, 5.581], [6.08, 6.16, 7.43], [1.656, 5.547, 4.886], [4.756, 2.295, 2.87], [10.489, 6.859, 9.203], [5.426, 5.107, 2.701], [9.298, 10.503, 4.881], [9.805, 6.127, 0.425], [6.498, 9.289, 9.19], [3.977, 5.437, 8.82], [2.77, 0.883, 3.419], [10.706, 6.969, 5.027], [1.837, 3.373, 9.478], [10.765, 11.171, 0.698], [6.264, 3.646, 8.259], [5.676, 8.16, 1.94], [6.979, 9.811, 3.51], [1.443, 8.037, 6.018]], "Si": [[10.589, 5.667, 8.133], [5.521, 2.338, 7.711], [6.189, 0.538, 0.086], [4.444, 6.049, 7.361], [2.666, 4.431, 5.507], [6.601, 9.519, 1.967], [0.216, 3.038, 9.341], [1.496, 11.249, 3.555], [0.761, 6.618, 5.706]], "Ta": [[7.288, 10.835, 8.734], [8.916, 6.307, 4.636], [3.223, 10.875, 10.443], [2.3, 2.006, 7.801], [9.257, 7.838, 1.207], [7.513, 4.868, 7.483], [10.746, 0.231, 5.257], [8.36, 5.067, 11.179], [2.919, 2.248, 1.726], [6.18, 3.342, 2.09], [5.717, 6.353, 1.322], [0.648, 7.536, 10.266], [8.615, 3.149, 5.028], [0.393, 9.608, 1.15], [7.182, 10.961, 4.997], [4.136, 1.648, 4.822]]}}, "run_times": ["melt and quench on the learned potential PET-MAD-S 1.6 (with VASP's single points, to correct its pressure), 6 runs (98 to 102 atoms): 4,115 to 10,899 s each on 4 vCPUs (AMD EPYC, Intel Xeon).", "r²SCAN+rVV10 relaxation in VASP, 6 runs (98 to 102 atoms): 967 to 5,225 s each on 16 vCPUs (AMD EPYC).", "r²SCAN response to a field in VASP, 4 runs (99 to 102 atoms): 1,750 to 3,023 s each on 16 vCPUs (AMD EPYC, Intel Xeon).", "r²SCAN response to a field in VASP (again, by damped steps, as the Born charges had missed their sum rule), 3 runs (99 to 101 atoms): 2,277 to 6,502 s each on 16 vCPUs (AMD EPYC, Intel Xeon).", "r²SCAN+rVV10 force constants in VASP, 4 runs (99 to 102 atoms): 816 to 1,324 s each on 16 vCPUs (AMD EPYC, Intel Xeon).", "r²SCAN+rVV10 elastic constants in VASP, 6 runs (98 to 102 atoms): 1,120 to 1,623 s each on 16 vCPUs (AMD EPYC, Intel Xeon).", "HSE06 levels in VASP, 4 runs (99 to 102 atoms): 358 to 509 s each on 16 vCPUs (AMD EPYC).", "r²SCAN optical spectrum in VASP, 4 runs (99 to 102 atoms): 691 to 985 s each on 16 vCPUs (AMD EPYC)."]}